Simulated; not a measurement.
{"formula": "C6H6LiNO4", "space_group": "P2_1/c", "property": "orbital make-up of the electronic states", "method": {"name": "r²SCAN+rVV10, with Löwdin's projections of the states", "program": "our DFT code", "known_error": "In our tests on 61 crystals, our DFT code and VASP agreed within 0.05 eV on a centre and 1 point on a share nine times in ten, but another choice of orbitals often changes a share by 10 to 60% of itself, and typically moves a centre by 0.1 eV, or by 0.3 for an early metal's d and 0.7 for a metal's p."}, "notes": ["Our DFT code projects the states on free atoms' orbitals, made orthogonal by Löwdin's method, and our own script averages over energy, so counts and shares are approximate.", "A shell's centre is the mean energy of the middle 80% of its filled states, over all its element's atoms, and its marks are the means around their 10% and 90% points. Its count includes its share of the bonds, so a formally empty shell has one too.", "Energies are from the valence-band top, and states are counted down to −12 eV. A shell may have gaps between its marks, so its centre is a mean and needn't be a level. Weight in a distant band can pull a mark far out, and the centre too.", "The shares of the highest filled and the lowest empty state are means over any states that are degenerate with them. Those within 0.3 eV can differ, since a flatter band nearby can outweigh that state.", "The rest of the states lies in shells that aren't named, such as most elements' outer s, or in no orbital, as between the atoms. Most metals' empty p shells aren't projected on, so their neighbours' counts and shares take in part of that weight.", "The remaining notes are on the crystal's structure and ground state.", "The gap in r²SCAN+rVV10 is typically 20 to 30% too narrow, by our tests."], "caution": "Some of these results are doubtful; see the notes after them.", "values": {"filled_shells": {"C 2p": {"electrons_per_atom": 2.7, "centre_eV": -5.23, "lower_mark_eV": -10.2, "upper_mark_eV": -1.2}, "O 2p": {"electrons_per_atom": 4.8, "centre_eV": -3.06, "lower_mark_eV": -7.3, "upper_mark_eV": -0.6}, "N 2p": {"electrons_per_atom": 2.6, "centre_eV": -7.12, "lower_mark_eV": -11.6, "upper_mark_eV": -3.1}, "H 1s": {"electrons_per_atom": 0.6, "centre_eV": -6.32, "lower_mark_eV": -9.9, "upper_mark_eV": -3.7}}, "shares_within_0.3_eV_of_the_valence_band_top_percent": {"O 2p": 59, "C 2p": 32, "N 2p": 7, "the rest": 1}, "shares_within_0.3_eV_of_the_conduction_band_bottom_percent": {"C 2p": 56, "N 2p": 20, "O 2p": 19, "H 1s": 1, "the rest": 4}, "shares_of_the_highest_filled_state_percent": {"O 2p": 56, "C 2p": 34, "N 2p": 8, "the rest": 1}, "shares_of_the_lowest_empty_state_percent": {"C 2p": 55, "O 2p": 22, "N 2p": 19, "H 1s": 1, "the rest": 4}}, "structure": {"cell": {"a": 8.541, "b": 9.93, "c": 7.865, "beta": 89.1}, "sites": [["Li", "4e", 0.0888, 0.1005, 0.0591], ["C", "4e", 0.0506, 0.6518, 0.772], ["C", "4e", 0.1701, 0.6086, 0.8992], ["C", "4e", 0.1883, 0.0268, 0.4401], ["C", "4e", 0.2618, 0.7024, 0.9841], ["C", "4e", 0.2903, 0.0648, 0.5645], ["C", "4e", 0.367, 0.6607, 0.1042], ["O", "4e", 0.0116, 0.2355, 0.2064], ["O", "4e", 0.0201, 0.571, 0.6532], ["O", "4e", 0.3139, 0.1107, 0.0375], ["O", "4e", 0.4735, 0.012, 0.7635], ["N", "4e", 0.3778, 0.5283, 0.1453], ["H", "4e", 0.1204, 0.1044, 0.3779], ["H", "4e", 0.2509, 0.6908, 0.4584], ["H", "4e", 0.3079, 0.168, 0.6039], ["H", "4e", 0.3669, 0.0817, 0.9319], ["H", "4e", 0.383, 0.077, 0.1262], ["H", "4e", 0.4427, 0.7276, 0.1739]], "relaxed_in": "r²SCAN+rVV10", "starting_structure": "a measured one from the Crystallography Open Database"}, "ground_state": {"method": "r²SCAN+rVV10", "program": "our DFT code", "energy_above_hull_meV_per_atom": 256, "magnetic_order": "none"}, "notes_on_the_results": {"notes": ["What a shell has below the lowest energy that is counted, as in the 2s bands of N, O and F, is left out, so its count can be short. That limit may run through a band here, so the marks and centres of C 2p and N 2p may depend on it."]}, "run_times": {"this_property": ["Our DFT code, r²SCAN+rVV10 single point with density of states (72 atoms, 36 k-points, 294-point k-mesh for the density of states): 1.9 min on 16 vCPUs (AMD EPYC)."]}}